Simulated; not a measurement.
{"formula": "SrMg4Ir", "space_group": "Pmma", "property": "electric field gradients and quadrupole couplings", "method": {"name": "r²SCAN", "program": "dft", "known_error": "These runs use's own PAW data, which differ from the ground state's."}, "notes": ["The gradients are for atoms at rest. Vzz is the tensor's principal value of largest size. A coupling is the size of eQVzz/h, for the isotope's tabulated quadrupole moment Q (Stone, IAEA, INDC(NDS)-0833, 2021). A site's number counts its element's sites in the structure's order.", "Spin–orbit coupling is left out, which can move the gradients at and beside Ir. In our tests it moved some heavy elements' by next to nothing, and Bi's in Bi₂Se₃ by over half."], "caution": "Some of these results are doubtful; see the notes after them.", "values": {"sites": {"Sr": {"Vzz_1e21_V_per_m2": 3.83, "asymmetry": 0.78, "isotope": "87Sr", "quadrupole_coupling_size_MHz": 28.2, "highest_NQR_line_MHz": 4.46}, "Mg1": {"Vzz_1e21_V_per_m2": -4.12, "asymmetry": 0.06, "isotope": "25Mg", "quadrupole_coupling_size_MHz": 19.8, "highest_NQR_line_MHz": 5.94}, "Mg2": {"Vzz_1e21_V_per_m2": 1.74, "asymmetry": 0.26, "isotope": "25Mg", "quadrupole_coupling_size_MHz": 8.37, "highest_NQR_line_MHz": 2.48}, "Mg3": {"Vzz_1e21_V_per_m2": 1.55, "asymmetry": 0.46, "isotope": "25Mg", "quadrupole_coupling_size_MHz": 7.46, "highest_NQR_line_MHz": 2.16}, "Ir": {"Vzz_1e21_V_per_m2": -9.1, "asymmetry": 0.35, "Vzz_axis": "along a", "isotope": "191Ir", "quadrupole_coupling_size_MHz": 179, "highest_NQR_line_MHz": 91.6}}}, "structure": {"cell": {"a": 8.76, "b": 4.292, "c": 7.796}, "sites": [["Sr", "2e", 0.25, 0, 0.4096], ["Mg", "2a", 0, 0, 0], ["Mg", "2f", 0.25, 0.5, 0.0317], ["Mg", "4j", 0.0753, 0.5, 0.7115], ["Ir", "2e", 0.25, 0, 0.8108]], "relaxed_in": "r²SCAN", "starting_structure": "a calculated one from the Alexandria database"}, "ground_state": {"method": "r²SCAN", "program": "dft", "energy_above_hull_meV_per_atom": 8, "magnetic_order": "none"}, "notes_on_the_results": {"notes": ["By Löwdin's projections in the DFT code, Ir's d orbitals hold 8.79 electrons, and dxy + dx²−y² − (dxz + dyz)/2 − dz² is +0.01, with z along the axis of Vzz. These counts move charge from anions to cations, so they compare only between sites with like neighbours, and to about 0.03 electron. A positive imbalance makes Vzz more positive, but uneven p orbitals, which aren't counted, often outweigh it.", "The gradient at Ir is less sure than the known error says.", "At Sr, Mg1, Mg2 and Mg3, a coarser mesh of k-points may change the gradient by up to a quarter, or by 0.04 × 10²¹ V/m² where it is small."]}, "run_times": {"this_property": ["r²SCAN single point with electric field gradients (12 atoms, 660 k-points): 90 s on 4 vCPUs (Intel Xeon).", "r²SCAN single point with electric field gradients on a coarser k-mesh as a check (12 atoms, 320 k-points): 89 s on 4 vCPUs (Intel Xeon).", "r²SCAN single point (12 atoms, 320 k-points): 17 s on 16 vCPUs (AMD EPYC).", "Together these used 16 vCPU-minutes."]}}